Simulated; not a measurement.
{"formula": "La2Ni2In", "space_group": "P4/mbm", "property": "surface energy and work function", "of": {"face": "(1 0 0)", "termination": "half a plane of In, with Ni at 0.89 Å beneath it as cut"}, "method": {"name": "r²SCAN on a slab", "program": "dft"}, "notes": ["The cut leaves half of one plane on each side, and a face that ends in a whole plane can have very different values.", "The slab is bare and stoichiometric. A learned potential (PET-OMat) chose its cut and starting positions, from which r²SCAN relaxed it.", "The remaining notes are on the crystal's structure and ground state.", "A real form can lie above another if it is made at high pressure or temperature. DFT can also misrank two forms, as r²SCAN puts rutile above anatase, and hcp Co above bcc."], "caution": "Some of these results are doubtful; see the notes after them.", "structure": {"cell": {"a": 7.615, "c": 3.889}, "sites": [["La", "4g", 0.178, 0.678, 0], ["Ni", "4h", 0.3835, 0.8835, 0.5], ["In", "2b", 0, 0, 0.5]], "relaxed_in": "r²SCAN", "starting_structure": "a calculated one from the Materials Project", "slab": {"atoms": 40, "thickness_A": 15.2, "surface_cell": {"a": 3.89, "b": 15.23, "gamma": 90.0}}}, "values": {"surface_energy_J_per_m2": null, "work_function_eV": null}, "ground_state": {"method": "r²SCAN", "program": "dft", "energy_above_hull_meV_per_atom": 16, "magnetic_order": "none"}, "notes_on_the_results": {"notes": ["More than 3.5 Å below the face, neighbouring atoms move 0.6 Å against each other as the slab relaxes, so it may no longer be a piece of this crystal. So its figures are unreliable, and none is given as a value.", "The cut breaks 13.5 La–In (3.41 Å), 13.5 La–Ni (3.00 Å), 10.1 La–La (3.83 to 3.96 Å), 6.8 Ni–In (3.05 Å) and 3.4 Ni–Ni (2.51 Å) bonds per nm², for the two new faces together.", "The remaining notes are on the crystal's structure and ground state.", "The crystal lies 16 meV per atom above another structure of this formula, one built by analogy with a form of Sm₂Ni₂In, in space group Cmmm."], "on_the_method": {"known_error": "None applies, since it gives no value."}}, "run_times": {"this_property": ["The learned potential PET-OMat, first guess at the structure, which DFT may not use (10 atoms): 9 s on 4 vCPUs (Intel Xeon).", "The learned potential PET-OMat, screening and relaxations of candidate slabs, 3 runs (at most 112 atoms): from 30 s (1 face) to 4.2 min (11 faces) on 16 vCPUs (AMD EPYC), summing to 5.5 min.", "r²SCAN relaxation in a fixed cell (40 atoms, 20 k-points, cell with vacuum, 5 steps): 6 s on one H100 GPU.", "r²SCAN relaxation in a fixed cell, 3 runs (cell with vacuum): from 62 s (20 atoms, 50 k-points, 6 steps) to 5.8 min (60 atoms, 20 k-points, 6 steps) on 16 vCPUs (Intel Xeon), summing to 9.3 min.", "r²SCAN relaxation in a fixed cell (30 atoms, 40 k-points, cell with vacuum, 5 steps): 2.6 min on 4 vCPUs (AMD EPYC).", "r²SCAN single point, 4 runs: from 3.0 min (10 atoms, 960 k-points) to 5.0 min (30 atoms, 84 k-points, cell with vacuum) on 4 vCPUs (Intel Xeon), summing to 16 min.", "r²SCAN single point, 6 runs: from 16 s (10 atoms, 1,008 k-points) to 6.7 min (60 atoms, 42 k-points, cell with vacuum) on 16 vCPUs, summing to 12 min.", "Together these used 8.4 vCPU-hours and 6 s of an H100.", "These runs were for 5 cuts of its faces together."]}}